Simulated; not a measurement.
{"formula": "ScNbO4", "space_group": "Pnc2", "property": "point defect", "of": {"defect": "V on Sc's site"}, "method": {"name": "HSE06 supercell at one k-point, with the atoms held where r²SCAN left them after a search in PBEsol, and corrected for its size", "program": "VASP 6.6.1, with our DFT code for the band gap and the permittivities, and pydefect 0.10.1 for the correction", "known_error": "Twelve levels of V to Ni in five semiconductors, none an oxide or halide, lay 0.2 eV too near the valence band on average and up to 0.75."}, "notes": ["Charges from +2 to −4 were calculated, in a supercell of 96 atoms whose images lie 11.2 Å apart. There, at one mean-value k-point, away from Γ, VASP relaxed 37 defect structures with PBEsol, and then, with r²SCAN, the best at each charge that the defect held. A relaxation stops, often at its first step in the second functional, once it is predicted to gain under 4 meV more in the first or 8 meV in the second, and that gain is counted. One that runs out of steps may have up to 50 meV left. The size correction (after Kumagai and Oba) uses a static permittivity of 18 to 29 by axis.", "VASP then ran HSE06 on four of the defect's structures and on the perfect cell, with the atoms held. Those are the states that were stable in r²SCAN or might become so, with any other spin that lay lowest in PBEsol but that neither of the two could hold, and the hybrid hasn't tested any other charge. The valence-band top is the perfect cell's highest level, moved by r²SCAN's step from its k-point to the true top, and the gap of 4.9 eV is HSE06's by our DFT code.", "Where V has a partly filled d or f shell, its levels are less sure, since its structures and spins come from semilocal functionals, and a hybrid too can misplace such a shell.", "Only the nearest neighbours are listed, so longer bonds may be left out.", "In such a compound of Nb, HSE06's gap may be too wide as well as too narrow, and the levels' depths err with it.", "The remaining notes are on the crystal's structure and ground state.", "In a wide-gap oxide of Ti, V, Nb, Ta, Mo or W, the gap in r²SCAN is typically 0 to 15% below the measured edge of absorption, by our tests."], "caution": "Some of these results are doubtful; see the notes after them.", "values": {"host_band_gap_eV": 4.92, "stable_charges": [2, 1, 0, -1], "transition_levels": [{"charges": "+2/+1", "above_valence_band_eV": 1.82, "below_conduction_band_eV": 3.1}, {"charges": "+1/0", "above_valence_band_eV": 2.59, "below_conduction_band_eV": 2.33}, {"charges": "0/-1", "above_valence_band_eV": 4.32, "below_conduction_band_eV": 0.6}]}, "structure": {"cell": {"a": 5.104, "b": 4.813, "c": 5.705}, "sites": [["Sc", "2a", 0, 0, 0], ["Nb", "2b", 0.5, 0, 0.3667], ["O", "4c", 0.189, 0.2115, 0.2853], ["O", "4c", 0.337, 0.7397, 0.5658]], "relaxed_in": "r²SCAN", "starting_structure": "a calculated one from the Alexandria database"}, "ground_state": {"method": "r²SCAN", "program": "our DFT code", "energy_above_hull_meV_per_atom": 14, "magnetic_order": "none"}, "notes_on_the_results": {"notes": ["As the Fermi level rises through the gap, the defect's charge goes from +2 to +1, then 0, then −1. (+2/+1) lies 1.82 eV above the valence-band top and 3.10 eV below the conduction-band bottom. (+1/0) lies 2.59 eV above the valence-band top and 2.33 eV below the conduction-band bottom. (0/−1) lies 4.32 eV above the valence-band top and 0.60 eV below the conduction-band bottom.", "Counting from the valence-band top, the study from r²SCAN's energies, in the same gap, has (+2/+1) at 2.38 eV; (+1/0) at 2.96 eV; (0/−1) at 4.05 eV.", "At a charge of +2, it has 6 O at 1.75 to 2.08 Å, where Sc had 6 O at 2.09 to 2.15 Å. At a charge of +1, with one unpaired electron and 89% of the atoms' spin on one V, it has 6 O at 1.77 to 2.08 Å, where Sc had 6 O at 2.09 to 2.15 Å. At a charge of 0, with two unpaired electrons and 93% of the atoms' spin on one V, it has 6 O at 2.01 to 2.04 Å, where Sc had 6 O at 2.09 to 2.15 Å. At a charge of −1, with three unpaired electrons and 82% of the atoms' spin on one V, it has 6 O at 2.04 to 2.08 Å, where Sc had 6 O at 2.09 to 2.15 Å.", "At a charge of +2, HSE06 leaves a force of 1.1 eV/Å, net of any in the perfect cell, on an atom, so that state might gain up to some tenths of an eV by relaxing.", "The remaining notes are on the crystal's structure and ground state.", "The crystal lies 14 meV per atom above another structure of this formula, one from the Materials Project in space group P2/c."]}, "run_times": {"this_property": ["Our DFT code, r²SCAN single point (12 atoms, 72 k-points): 8 s on 4 vCPUs (AMD EPYC).", "Our DFT code, HSE06 single point with band energies (12 atoms, 36 k-points, bands at 2 k-points): 35 s on 16 vCPUs (AMD EPYC).", "Our DFT code, r²SCAN single point with band energies (12 atoms, 128 k-points, bands at 4 k-points): 10 s on 4 vCPUs (AMD EPYC).", "Our DFT code, r²SCAN DFPT Γ-point phonons, permittivity and Born charges with their ground state (12 atoms, 72 k-points, further k-points of its own for the field's response): 21 s on 16 vCPUs (AMD EPYC).", "pydefect, finite-size charge corrections, 38 runs: 2 to 4 s each on 4 vCPUs, summing to 96 s.", "Its runs, timed or not, include those on the perfect crystal, and the semilocal search for the defect's structures."]}}